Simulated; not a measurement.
{"formula": "MoPt3Si4", "space_group": "Pnma", "property": "plasma frequency and Fermi velocity", "method": {"name": "r²SCAN", "program": "The DFT code and BoltzTraP2 26.3.1", "known_error": "In our tests on 28 metals, its plasma frequencies missed the measured ones by 13% in the median and were mostly too high, most of all in the magnets Fe and FeSn, at 1.7 and 2.6 times the measured."}, "notes": ["BoltzTraP2 interpolated the bands from 238 irreducible k-points. The sums over the Fermi surface are at 300 K, without spin–orbit coupling. The plasma frequency is Drude's, unscreened. All electrons are taken to have one mean free path λ, which isn't calculated. Correlations that make electrons heavier are left out."], "values": {"plasma_frequency_eV": 3.1, "rms_fermi_velocity_1e5_m_per_s": 5.26, "resistivity_times_mean_free_path_1e-16_ohm_m2": 29.7, "lowest_plasma_frequency_eV": 2.05, "highest_plasma_frequency_eV": 3.86, "resistivity_times_mean_free_path_along_best_axis_1e-16_ohm_m2": 22.9, "resistivity_times_mean_free_path_along_worst_axis_1e-16_ohm_m2": 59.0}, "structure": {"cell": {"a": 5.531, "b": 3.499, "c": 24.442}, "sites": [["Mo", "4c", 0.0042, 0.25, 0.2102], ["Pt", "4c", 0.496, 0.25, 0.5484], ["Pt", "4c", 0.5025, 0.25, 0.1694], ["Pt", "4c", 0.496, 0.25, 0.9258], ["Si", "4c", 0.1597, 0.25, 0.1097], ["Si", "4c", 0.1802, 0.25, 0.8542], ["Si", "4c", 0.1793, 0.25, 0.4806], ["Si", "4c", 0.168, 0.25, 0.7256]], "relaxed_in": "r²SCAN", "starting_structure": "a measured one from the Crystallography Open Database"}, "ground_state": {"method": "r²SCAN", "program": "dft", "energy_above_hull_meV_per_atom": 0, "magnetic_order": "none"}, "notes_on_the_results": {"notes": ["The plasma frequency is 3.86 eV along b, 3.11 along a and 2.05 along c, with a root mean square of 3.10. On their own k-mesh, these sums have 0.20 states per eV and atom at the Fermi level.", "The resistivity times λ is 22.9 × 10⁻¹⁶ Ω m² along b, 24.8 along a and 59.0 along c, with a harmonic mean of 29.7."]}, "run_times": {"this_property": ["r²SCAN single point with band energies, 5 runs (32 atoms, 96 k-points): from 35 s (bands at 48 k-points) to 1.8 min (bands at 320 k-points) on 16 vCPUs (AMD EPYC), summing to 5.5 min.", "BoltzTraP2, band interpolation and Boltzmann transport, 3 runs (32 atoms, 12 bands): from 3 s (48 irreducible k-points) to 4 s (238 irreducible k-points) on 4 vCPUs (AMD EPYC), summing to 10 s.", "Together these used 89 vCPU-minutes."]}}